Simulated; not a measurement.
{"formula": "Pd8Ga2B", "space_group": "C2/m", "property": "Bader charges", "method": {"name": "r²SCAN, with Bader's analysis of the density", "program": "our DFT code", "known_error": "In our tests on over 100 crystals, our DFT code's and VASP's mean charges of an element differed by 0.01 e in the median, and by about 0.3 e at most, in perchlorates, where our DFT code's match a calculation with all the electrons."}, "notes": ["Sites are numbered by element in the order of the structure's list, and are given only where an element's atoms differ by 0.05 e or more.", "A Bader charge is not an oxidation state: in a salt it's usually smaller, and in an alloy it also counts how the atoms share the space.", "Our own script averages the atoms' charges, and gives any maximum of the density on a bond between two like atoms of a non-metal or metalloid to those atoms.", "Electrons between the atoms, as in an electride, count as an atom's unless the density has a maximum there."], "values": {"mean_charges_e": {"Pd": -0.2, "Ga": 0.67, "B": 0.25}, "charges_of_unlike_sites_e": {"Pd1": -0.17, "Pd2": -0.26, "Pd3": -0.24, "Pd4": -0.12}, "mean_basin_volumes_Å3": {"Pd": 15.7, "Ga": 11.5, "B": 7.2}}, "structure": {"cell": {"a": 14.236, "b": 4.331, "c": 5.44, "beta": 111.51}, "sites": [["Pd", "4i", 0.0958, 0, 0.3982], ["Pd", "4i", 0.1418, 0, 0.9413], ["Pd", "4i", 0.2947, 0, 0.7188], ["Pd", "4i", 0.4841, 0, 0.2281], ["Ga", "4i", 0.3219, 0, 0.2935], ["B", "2a", 0, 0, 0]], "relaxed_in": "r²SCAN", "starting_structure": "a calculated one from the Alexandria database"}, "ground_state": {"method": "r²SCAN", "program": "our DFT code", "energy_above_hull_meV_per_atom": 88, "magnetic_order": "none"}, "run_times": {"this_property": ["Our DFT code, r²SCAN single point with Bader charges (11 atoms, 576 k-points): 27 s on 16 vCPUs (Intel Xeon)."]}}